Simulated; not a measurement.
{"formula": "Ti4ZnAl11", "space_group": "P4mm", "property": "orbital make-up of the electronic states", "method": {"name": "r²SCAN, with Löwdin's projections of the states", "program": "our DFT code", "known_error": "In our tests on 61 crystals, our DFT code and VASP agreed within 0.05 eV on a centre and 1 point on a share nine times in ten, but another choice of orbitals often changes a share by 10 to 60% of itself, and typically moves a centre by 0.1 eV, or by 0.3 for an early metal's d and 0.7 for a metal's p."}, "notes": ["Our DFT code projects the states on free atoms' orbitals, made orthogonal by Löwdin's method, and our own script averages over energy, so counts and shares are approximate.", "A shell's centre is the mean energy of the middle 80% of its filled states, over all its element's atoms, and its marks are the means around their 10% and 90% points. Its count includes its share of the bonds, so a formally empty shell has one too.", "In our tests against measurement (in arXiv:1505.05245 and arXiv:2007.11150), r²SCAN put the d states of Zn and Cd 1.6 to 3.2 eV too high.", "Energies are from the Fermi level, and states are counted down to −17 eV. A shell may have gaps between its marks, so its centre is a mean and needn't be a level. Weight in a distant band can pull a mark far out, and the centre too.", "Densities of states are of both spins, and are converged to about 5%, except beside narrow peaks and in dips. Those at the Fermi level are averaged over about 0.1 eV, so beside a steep edge they take in its tail.", "The rest of the states lies in shells that aren't named, such as most elements' outer s, or in no orbital, as between the atoms. Most metals' empty p shells aren't projected on, so their neighbours' counts and shares take in part of that weight."], "structure": {"cell": {"a": 3.883, "c": 16.435}, "sites": [["Ti", "1a", 0, 0, 0], ["Ti", "1a", 0, 0, 0.2374], ["Ti", "1b", 0.5, 0.5, 0.5016], ["Ti", "1b", 0.5, 0.5, 0.7373], ["Zn", "1a", 0, 0, 0.7416], ["Al", "1a", 0, 0, 0.4949], ["Al", "1b", 0.5, 0.5, 0.2438], ["Al", "1b", 0.5, 0.5, 0.9899], ["Al", "2c", 0.5, 0, 0.118], ["Al", "2c", 0.5, 0, 0.3695], ["Al", "2c", 0.5, 0, 0.6211], ["Al", "2c", 0.5, 0, 0.8654]], "relaxed_in": "r²SCAN", "starting_structure": "a calculated one from the Materials Project"}, "values": {"filled_shells": {"Ti 3d": {"electrons_per_atom": 3.2, "centre_eV": -1.73, "lower_mark_eV": -4.6, "upper_mark_eV": -0.4}, "Zn 3d": {"electrons_per_atom": 9.9, "centre_eV": -7.53, "lower_mark_eV": -7.7, "upper_mark_eV": -7.2}, "Al 3p": {"electrons_per_atom": 2.3, "centre_eV": -3.84, "lower_mark_eV": -8.0, "upper_mark_eV": -1.1}}, "states_at_the_fermi_level_per_eV_per_atom": 0.3, "mean_states_per_eV_per_atom_in_ranges_from_the_fermi_level": {"−1.5 to 0 eV": 0.5, "−0.3 to 0 eV": 0.3, "0 to 0.3 eV": 0.33, "0 to 1.5 eV": 0.5}, "shares_at_the_fermi_level_percent": {"Ti 3d": 66, "Al 3p": 23, "the rest": 12}, "states_at_the_fermi_level_per_eV_per_atom_of_its_element": {"Ti 3d": 0.79, "Zn 3d": 0.011, "Al 3p": 0.098}}, "ground_state": {"method": "r²SCAN", "program": "our DFT code", "energy_above_hull_meV_per_atom": 15, "magnetic_order": "none"}, "notes_on_the_results": {"notes": ["Within 1.5 eV of the Fermi level the density of states, per eV and atom and averaged over about 0.1 eV, is highest (1.08) at the upper end of that range. Within 1.5 eV of the Fermi level it is lowest (0.30) at −0.10 eV."]}, "run_times": {"this_property": ["Our DFT code, r²SCAN single point with density of states (16 atoms, 243 k-points, 1,156-point k-mesh for the density of states): 25 s on 16 vCPUs (AMD EPYC)."]}}